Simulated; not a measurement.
{"formula": "HfO2", "space_group": "C2/m", "property": "refractive index and optical absorption", "method": {"name": "r²SCAN by independent particles, moved to HSE06's gap, without excitons, local fields, phonons or spin–orbit coupling", "program": "dft", "known_error": "In our tests on 54 crystals with direct gaps over 1.2 eV, it missed the refractive index measured below the gap by 3% on average, while Abbe numbers were about a quarter too high, and absorption near the edge was often only half the measured."}, "notes": ["The onsets share the error of HSE06's gap. In our tests on 19 crystals other than halides to which it gave over 6 eV, HSE06 missed the measured gap, mostly an edge of absorption, by 0.65 eV on average, and was usually too narrow.", "Coordinates of k are in the reciprocal axes of the conventional cell.", "The remaining notes are on the crystal's structure and ground state.", "The gap in r²SCAN is typically 20 to 30% too narrow, by our tests."], "values": {"refractive_index_at_long_wavelengths": 1.9, "electronic_permittivity": 3.59, "refractive_index_at_589_nm": 1.92, "refractive_index_at_589_nm_by_polarisation": {"along b": 1.9, "at 4° from a": 1.91, "nearly perpendicular to the ab plane": 1.96}, "birefringence_at_long_wavelengths": 0.056, "birefringence_at_589_nm": 0.059, "abbe_number": 48, "onset_of_direct_absorption_at_1_per_μm_eV": 6.9, "onset_above_band_gap_eV": 0.31, "onset_of_direct_absorption_at_10_per_μm_eV": 6.98, "direct_absorption_at_589_nm_per_μm": 0, "efficiency_of_an_ideal_solar_cell_0.5_μm_thick_by_direct_absorption_percent": 0.0}, "measured": ["Measured on HfO2 (phase not stated): electronic permittivity 4 (refractive index squared).", "Measured on HfO2 (phase not stated): electronic permittivity 4 (from refractive index squared).", "Measured on HfO2 (phase not stated): refractive index 2.08 (at 600 nm, 298 K).", "Measured on HfO2 (phase not stated): refractive index 2.122 (at 589 nm).", "Measured on HfO2 (phase not stated): refractive index 1.95 (infrared)."], "structure": {"cell": {"a": 13.132, "b": 3.963, "c": 6.994, "beta": 107.14}, "sites": [["Hf", "4i", 0.101, 0, 0.211], ["Hf", "4i", 0.1932, 0, 0.7876], ["O", "4i", 0.0591, 0, 0.8775], ["O", "4i", 0.1302, 0, 0.5037], ["O", "4i", 0.261, 0, 0.1468], ["O", "4i", 0.3567, 0, 0.7926]], "relaxed_in": "r²SCAN", "starting_structure": "a calculated one from the Alexandria database"}, "ground_state": {"method": "r²SCAN", "program": "dft", "energy_above_hull_meV_per_atom": 82, "magnetic_order": "none"}, "notes_on_the_results": {"notes": ["Every transition is moved up by 1.15 eV, which makes the least direct gap 6.90 eV, as in HSE06. The band gap in HSE06 is 6.59 eV, and without phonons nothing is absorbed between the two.", "The transition across r²SCAN's least direct gap, at a point near k = (0.07, 0, −0.13), is weak: its Kane energy 2|p|²/m is 0.57 eV, as a mean over polarisations. The first transition at that point whose mean Kane energy is 1 eV or more lies 0.26 eV higher. But absorption is strong just above that gap, so the transition across the least direct gap doesn't describe the edge.", "Some polarisation reaches 1 per μm at 6.90 eV, and at 6.99 eV all of them do, a spread of 0.09 eV. The first polarisation lies along b and the last at 30° from c, 90° apart.", "Up to 14 eV, the mean ε₂, smoothed by 0.1 eV, has peaks of 7.6 at 8.1 eV and 4.4 at 11.6 eV.", "The remaining notes are on the crystal's structure and ground state.", "The crystal lies 82 meV per atom above another structure of this formula, a measured one (COD 1528988) in space group P2_1/c."]}, "run_times": {"this_property": ["HSE06 single point with band energies (12 atoms, 36 k-points, bands at 8 k-points): 14 s on 16 vCPUs (AMD EPYC).", "r²SCAN single point with independent-particle optics (12 atoms, 108 k-points, 136 bands, k·p interpolation between the k-points): 65 s on 4 vCPUs (Intel Xeon).", "r²SCAN single point with independent-particle optics (12 atoms, 108 k-points, 1 k-point for the optics, 46 empty bands): 25 s on 4 vCPUs (Intel Xeon).", "Together these used 9.7 vCPU-minutes."]}}